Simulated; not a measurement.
{"formula": "YAu", "space_group": "Cmcm", "property": "electron–phonon coupling and superconductivity", "method": {"name": "An attempt at harmonic phonons and their coupling to the electrons by linear response in r²SCAN, without spin–orbit coupling, and then at the isotropic Eliashberg equations, with an assumed μ* of 0.13, the conventional value (arXiv:cond-mat/9604124), which we take at the phonons' root mean square energy", "program": "dft", "known_error": "In our tests, several metals that have been made had an imaginary phonon in PBEsol, and of the 48 that didn't, three had one in r²SCAN."}, "notes": ["The DFT code relaxed the crystal again in r²SCAN, where its volume is the same. Linear response gave its harmonic phonons and their coupling to the electrons, on a mesh that stands for a supercell 21 Å wide. The electrons' smearing of 0.4 eV, with which the phonons were calculated, can hide a weak charge-density wave. For the sums over the Fermi surface, the phonons and their coupling were interpolated onto a much denser mesh.", "Spin–orbit coupling is left out, which may matter with Au."], "caution": "Some of these results are doubtful; see the notes after them.", "structure": {"cell": {"a": 3.742, "b": 10.964, "c": 4.638}, "sites": [["Y", "4c", 0, 0.1383, 0.25], ["Au", "4c", 0, 0.4125, 0.25]], "relaxed_in": "r²SCAN", "starting_structure": "a calculated one from the Materials Project"}, "values": {"electron_phonon_coupling_lambda": null, "superconducting_temperature_K": null}, "ground_state": {"method": "r²SCAN", "program": "dft", "energy_above_hull_meV_per_atom": 0, "magnetic_order": "none"}, "notes_on_the_results": {"notes": ["No value is given. Its phonons are all real on one set of meshes, but weren't settled on earlier ones, and no wider mesh has confirmed them. There were 5 runs, in which the phonons' mesh, the k-points and the Fermi surface's mesh stood for supercells of the following widths. At 11, 34 and 82 Å, some phonons came out imaginary between the calculated wavevectors, and λ was 0.37. At 14, 28 and 111 Å, some phonons came out imaginary between the calculated wavevectors, and λ was 0.38. At 16, 31 and 94 Å, the same happened. At 18, 36 and 109 Å, some phonons came out imaginary between the calculated wavevectors. At 21, 42 and 126 Å, the softest phonons depended much on their interpolation, and λ was 0.39. No larger mesh was tried, by our limits on a calculation's memory and time.", "The run's numbers follow all the same. They may be far off.", "Coupling: λ = 0.39, with 0.67 states per eV per atom at r²SCAN's Fermi level. The phonons that couple have a logarithmic mean of 9.8 meV and a root mean square of 12.7 meV, so λ⟨ω²⟩ = 63 meV². That product goes inversely as the mass of the atoms that move, so it weighs light atoms most, and compares the strength of scattering only between crystals of like masses. The highest phonon is 19.9 meV.", "Phonons under 10.9 meV give half of λ. By wavevector, the 42% of the zone that couples most strongly gives half. The three lowest of the 12 branches give 39%. By the atoms that move, Y gives 0.19 and Au gives 0.20.", "Transition: the isotropic Eliashberg equations give 0.12 K with an assumed repulsion of μ* = 0.13 at the phonons' root mean square energy, 0.33 K with 0.10 and none down to 0.1 K with 0.16. McMillan's formula gives 0.16 K, and Allen and Dynes's 0.16 K.", "The anisotropic equations, which let the gap vary over the Fermi surface as it can in a clean crystal, and follow the density of states away from the Fermi level, give 0.17 K. At a quarter of that temperature, the middle 90% of the states at the Fermi level have gaps of 0.015 to 0.034 meV, a spread of 82% of their mean. With a transition under 1 K, that spread is unsure, and isn't among the values.", "The coupling makes the electrons 1 + λ = 1.39 times as heavy, and with that their heat capacity over the temperature is γ = 4.38 mJ/(mol K²) per formula unit. The bands alone give a plasma energy of E = 3.8 eV and a Fermi speed of v = 0.44 × 10⁶ m/s, in the mean over directions. Without defects, the London penetration depth is then ħc√(1 + λ)/E = 61 nm. Mitrović's fit gives a superconducting gap of Δ = 0.0189 meV for the isotropic transition, and so a coherence length of ħv/(πΔ(1 + λ)) = 3560 nm.", "With an eighth of the points on the mesh for the Fermi surface, λ comes out 2% higher, and the transition within 0.1 K. The full mesh's density of states is within 3% of the converged one. These numbers are from the run at 21, 42 and 126 Å. Plainly interpolated, some phonons would be imaginary, and only their correction on a finer mesh of k-points makes them real, so λ is rougher than usual."]}, "run_times": {"this_property": ["r²SCAN single point (4 atoms, 120 k-points): 5 s on 4 vCPUs (AMD EPYC).", "r²SCAN relaxation (4 atoms, 420 k-points, 4 steps): 11 s on 4 vCPUs (AMD EPYC).", "r²SCAN relaxation (4 atoms, 2,160 k-points, 4 steps): 13 s on 16 vCPUs (AMD EPYC).", "r²SCAN DFPT electron–phonon coupling with its ground state, Boltzmann resistivity and Eliashberg equations, 4 runs (4 atoms): from 22 min (288 k-points, 36-point q-mesh, 7,776-point fine k- and q-mesh) to 86 min (576 k-points, 72-point q-mesh, 15,552-point fine k- and q-mesh) on 60 vCPUs (Intel Xeon), summing to 2.6 h.", "r²SCAN DFPT electron–phonon coupling with its ground state, Boltzmann resistivity and Eliashberg equations, stopped early after an imaginary phonon (4 atoms, 384 k-points, 48-point q-mesh): 39 min on 60 vCPUs (Intel Xeon).", "Together these used 196 vCPU-hours."]}}